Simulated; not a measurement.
{"formula": "CaPuO4", "space_group": "R-3m", "property": "relaxed structure and formation energy", "method": {"name": "r²SCAN", "program": "dft", "known_error": "On compounds of Pa to Cm in our tests, with or without rVV10, it missed over 50 measured formation enthalpies by 0.07 to 0.08 eV per atom and 147 volumes by 2.2% on average."}, "notes": ["A learned potential took the relaxation's first steps, and DFT finished it. No distortion of lower symmetry was looked for, except any that an order of spins or orbitals brings, so the crystal may be unstable against one.", "The values with spin–orbit coupling rest on a further run, with no atom moved and the spins started along c. All the others leave it out. With Pa to Cm we haven't tested the coupling's effect on the formation energy against measurement, and it can differ much between functionals and between programs.", "The hull is built from a list of measured and predicted phases of these elements, in the same method. Most of those were relaxed by a learned potential and then loosely by DFT, which in a few left the potential's cell as it was.", "In our tests the cohesive energies of Th to Cm missed by up to 1 eV per atom.", "The density takes Pu's mass number as 244.", "A label such as O1 counts that element's sites, in the structure's order.", "The formation energy is relative to fcc Ca, distorted δ-Pu (not its usual form, antiferromagnetic in r²SCAN, unlike the real metal) and O₂ molecules.", "A partly filled 5f shell has several states in r²SCAN, and a calculation can end in one that is up to 0.1 eV per atom above the lowest, with another gap and another ranking of the magnetic orders.", "The moments on plutonium are the spins alone, without the orbital moment, which opposes the spin and is usually as large or larger. The real moments on plutonium, and their order, may be quite different, or they may vanish.", "Plutonium has no stable isotope, so this crystal is radioactive.", "r²SCAN can choose the wrong magnetic order, or give one to a crystal that really has none."], "caution": "Some of these results are doubtful; see the notes after them.", "structure": {"cell": {"a": 3.893, "c": 17.251}, "sites": [["Ca", "3a", 0, 0, 0], ["Pu", "3b", 0, 0, 0.5], ["O", "6c", 0, 0, 0.1386], ["O", "6c", 0, 0, 0.3877]], "relaxed_in": "r²SCAN", "before_relaxation": {"source": "a calculated one, made by putting other elements into a structure from the Materials Project or the Crystallography Open Database and relaxing it with the learned potential PET-OMat", "space_group": "R-3m", "cell": {"a": 3.912, "c": 17.486}, "sites": [["Ca", "3a", 0, 0, 0], ["Pu", "3b", 0, 0, 0.5], ["O", "6c", 0, 0, 0.1386], ["O", "6c", 0, 0, 0.3879]]}}, "values": {"formation_energy_eV_per_atom": -2.984, "energy_above_hull_meV_per_atom": 0, "cohesive_energy_eV_per_atom": 5.76, "band_gap_eV": 0.33, "gap_is_direct": false, "least_direct_gap_eV": 0.54, "density_g_per_cm3": 7.66, "volume_Å3_per_atom": 12.58, "magnetic_order": "ferromagnetic", "kind_of_order_is_decided_in_this_method": false, "net_moment_μB_per_formula_unit": 2.0, "formation_energy_with_spin_orbit_eV_per_atom": -3.055, "band_gap_with_spin_orbit_eV": 0.31, "dimensions_of_bonding": 3, "is_polar": false, "nearest_neighbours_Å": {"Pu–O": 1.94, "Ca–O": 2.39}, "neighbours": {"Ca": "8 O (2 at 2.39 and 6 at 2.44 Å) [CaO₈ cube]", "Pu": "8 O (2 at 1.94 and 6 at 2.30 Å, the nearest two 180° apart)", "O1": "3 Pu at 2.30 Å and 1 Ca at 2.39 Å", "O2": "1 Pu at 1.94 Å and 3 Ca at 2.44 Å"}, "shortest_distances_of_other_pairs_Å": {"Ca–Pu": 3.65, "Ca–Ca": 3.89, "Pu–Pu": 3.89}, "lowest_mixture_of_other_formulas": [{"formula": "Ca2Pu2O7", "space_group": "P-1", "share_of_atoms": 0.917, "formation_energy_eV_per_atom": -3.253, "structure_is_by_analogy": true}, {"formula": "O2", "space_group": "C2/m", "share_of_atoms": 0.083, "formation_energy_eV_per_atom": -0.028, "structure_is_from": "the Materials Project"}], "energy_above_that_mixture_meV_per_atom": 0}, "notes_on_the_results": {"notes": ["Through its 8 O, Ca shares edges with 6 Ca and 6 Pu. Through its 8 O, Pu shares edges with 6 Ca and 6 Pu.", "Another structure of this formula, one from Alexandria in space group P2_1/c, is level with the crystal, and its volume is about 15% larger.", "The relaxed crystal is itself among the listed phases, one built by analogy with a form of CaUO₄.", "The magnetic order is undecided, since an order that lay near or below parallel spins in rougher runs has no final run on this structure.", "The gap depends on the magnetic order: on the k-points of the final runs in r²SCAN, an order with opposed spins at +14.5 meV per Pu has a gap about 0.5 eV wider than the given order's.", "A distortion to a lower symmetry strains the crystal by up to 2.6% and shifts atoms by up to 0.03 Å, which is averaged out in the structure that is given. Before that averaging, Pu has 8 O (2 at 1.94, 4 at 2.26 and 2 at 2.37 Å).", "The band gap is indirect, from Γ to the zone-boundary point k = (0, 0, 1.5). Both edges of the gap belong to the majority spin. The least direct gap within one spin lies at the zone-boundary point k = (0, 0, 1.5). r²SCAN puts the filled 5f levels of plutonium too high and the empty ones too low, so the real gap may be much wider than r²SCAN's, as it was by 1.5 to 2 eV in our tests of three dioxides. Here k is in the reciprocal axes of the conventional cell.", "Spin–orbit coupling changes the gap by at most a third, and on average narrows the direct gaps by under a third of the least one, so the bands are taken not to be inverted by it."]}, "run_times": {"relaxation_and_ground_state": ["r²SCAN single point, 11 runs: from 5 s (6 atoms, 432 k-points, light settings) to 44 s (6 atoms, 1,323 k-points, spin-polarised) on 4 vCPUs, summing to 4.1 min.", "r²SCAN single point, 16 runs (spin-polarised): from 18 s (12 atoms, 196 k-points, light settings) to 2.8 min (24 atoms, 256 k-points) on 16 vCPUs (AMD EPYC), summing to 16 min.", "r²SCAN single point (24 atoms, 256 k-points, spin-polarised, light settings): 2.5 min on 32 vCPUs (AMD EPYC).", "r²SCAN relaxation, 4 runs (spin-polarised): from 29 s (6 atoms, 500 k-points, 6 steps) to 3.3 min (24 atoms, 75 k-points, 8 steps) on 16 vCPUs (AMD EPYC), summing to 6.8 min.", "r²SCAN single point with band energies (6 atoms, 500 k-points, bands at 447 k-points, spin-polarised): 18 s on 16 vCPUs (AMD EPYC).", "r²SCAN single point with band energies, 2 runs (6 atoms, spin-polarised): 25 s (160 k-points, bands at 19 k-points) and 51 s (500 k-points, bands at 11 k-points) on 4 vCPUs (Intel Xeon).", "r²SCAN+SOC single point with band energies (6 atoms, 160 k-points, bands at 19 k-points): 85 s on 4 vCPUs (Intel Xeon).", "r²SCAN+SOC single point with band energies (6 atoms, 160 k-points, with a search for the band edges over many further k-points): 38 s on 16 vCPUs (AMD EPYC).", "Together these used 8.0 vCPU-hours."]}}